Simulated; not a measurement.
{"formula": "ZnAs2F8", "space_group": "C2/c", "property": "band gap", "method": {"name": "HSE06, without phonons or spin–orbit coupling, but for the values that name the coupling", "program": "dft"}, "notes": ["Coordinates of k are in the reciprocal axes of the conventional cell."], "values": {"band_gap_eV": 6.43, "gap_type": "direct", "valence_top_at": "zone-boundary point k = (1, 0, 0)", "conduction_bottom_at": "zone-boundary point k = (1, 0, 0)", "least_direct_gap_eV": 6.43, "band_gap_with_spin_orbit_eV": 6.42}, "structure": {"cell": {"a": 11.529, "b": 5.706, "c": 10.209, "beta": 113.14}, "sites": [["Zn", "4e", 0, 0.1731, 0.25], ["As", "8f", 0.1281, 0.3313, 0.6191], ["F", "8f", 0.0356, 0.357, 0.9304], ["F", "8f", 0.088, 0.1204, 0.4623], ["F", "8f", 0.1249, 0.1011, 0.7378], ["F", "8f", 0.1314, 0.3976, 0.2584]], "relaxed_in": "r²SCAN+rVV10", "starting_structure": "a calculated one from the Alexandria database"}, "ground_state": {"method": "r²SCAN+rVV10", "program": "dft", "energy_above_hull_meV_per_atom": 97, "band_gap_eV": 5.32, "magnetic_order": "none"}, "notes_on_the_results": {"notes": ["The gap with spin–orbit coupling is HSE06's, less the 0.01 eV that the coupling takes from the gap in r²SCAN on this structure."], "on_the_method": {"known_error": "In our tests on 19 halides to which it gave over 6 eV, HSE06 was 2 eV narrower than the measured gap on average."}}, "run_times": {"this_property": ["HSE06 single point with band energies (22 atoms, 25 k-points, bands at 9 k-points): 26 s on 16 vCPUs (AMD EPYC).", "r²SCAN single point (22 atoms, 30 k-points): 11 s on 4 vCPUs (AMD EPYC).", "r²SCAN single point (22 atoms, 120 k-points): 9 s on 16 vCPUs (AMD EPYC).", "r²SCAN single point with band energies (22 atoms, 30 k-points, bands at 77 k-points): 13 s on 16 vCPUs (AMD EPYC).", "r²SCAN single point with band energies (22 atoms, 30 k-points, bands at 5 k-points): 12 s on 4 vCPUs (AMD EPYC).", "r²SCAN+SOC single point with band energies (22 atoms, 30 k-points, with a search for the band edges over many further k-points): 22 s on 16 vCPUs (AMD EPYC).", "Together these used 20 vCPU-minutes.", "Of these, the runs added for a study of the band edges with spin–orbit coupling (methods run: r²SCAN, r²SCAN+SOC) used 13 vCPU-minutes.", "A calculation may also rest on runs that weren't added for it."]}}